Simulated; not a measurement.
{"series": "Interstitial Na at the dislocations of 3C-SiC", "what_changes": "the dislocation", "about": "These values are gathered from the members' own records, and the series may have further members that aren't given here. A pair of members is compared in the methods that have both. The methods disagree on it if two put it in opposite orders, each by more than any stated margin, and it's otherwise too close to tell if one is within that margin. Signs are counted likewise. A percentage is null where the mean size is within the margin. Agreement between methods doesn't show that they're right.", "quantities": [{"quantity": "the binding energy at the best place found, with the Fermi level at mid-gap unless a note says otherwise, in eV (positive for attraction)", "methods_and_checks": ["Plane-wave PAW DFT, on periodic arrays of dislocations 1 to 4 nm apart. r²SCAN relaxed the structures, and the other methods are single points. This kind of calculation missed its small check against measurements. In Si, r²SCAN binds neutral O 44% and neutral B 90% more strongly than measured, and neutral Au 53% more weakly, though measurements average over sites. A weaker check of sites, mostly against images of nitride alloys, passed with 9 of 10: in eight cases in GaN, AlN and diamond (four from one experiment) r²SCAN puts the solute on the observed side of the core, as its size alone would, and in GaN it picks the dislocation that gathers more Al, but not the one that gathers more Mg. Binding energies in other hosts, and the charge levels, are unchecked."], "members": [{"member": "90° Shockley partial (C core; double period)", "note": "Its charge is +1 at the core and +1 in the perfect crystal.", "r²SCAN": 3.35, "HSE06": 3.31, "dielectric-dependent r²SCAN hybrid": 3.36}, {"member": "90° Shockley partial (Si core; double period)", "note": "Its charge is +1 at the core and +1 in the perfect crystal.", "r²SCAN": 3.21, "HSE06": 3.17, "dielectric-dependent r²SCAN hybrid": 3.23}, {"member": "30° Shockley partial (C core)", "note": "Its charge is +1 at the core and +1 in the perfect crystal.", "r²SCAN": 4.49, "HSE06": 4.48, "dielectric-dependent r²SCAN hybrid": 4.5}, {"member": "30° Shockley partial (Si core)", "note": "Its charge is +1 at the core and +1 in the perfect crystal.", "r²SCAN": 3.94, "HSE06": 3.91, "dielectric-dependent r²SCAN hybrid": 3.95}, {"member": "Lomer edge dislocation (C core)", "note": "Its charge is +1 at the core and +1 in the perfect crystal. Its record lists doubts.", "r²SCAN": 4.91, "HSE06": 4.83, "dielectric-dependent r²SCAN hybrid": 4.93}, {"member": "Lomer edge dislocation (Si core)", "note": "Its charge is +1 at the core and +1 in the perfect crystal. Its record lists doubts.", "r²SCAN": 5.06, "HSE06": 4.98, "dielectric-dependent r²SCAN hybrid": 5.09}, {"member": "perfect screw dislocation (glide set)", "note": "Its charge is +1 at the core and +1 in the perfect crystal.", "r²SCAN": 3.6, "HSE06": 3.22, "dielectric-dependent r²SCAN hybrid": 3.55}], "agreement": {"margin": 0.03, "all methods": {"on_each_member's_sign": {"agree": 7, "disagree": 0}, "on_each_pair's_order": {"agree": 20, "disagree": 1}}, "HSE06 against r²SCAN": {"on_each_member's_sign": {"agree": 7, "disagree": 0}, "on_each_pair's_order": {"agree": 20, "disagree": 1}, "mean_difference": -0.0943, "mean_absolute_difference_as_percent_of_the_mean_size": 2.3, "mean_absolute_difference_in_changes_between_members_as_percent_of_their_mean_size": 13.1}, "dielectric-dependent r²SCAN hybrid against r²SCAN": {"on_each_member's_sign": {"agree": 7, "disagree": 0}, "on_each_pair's_order": {"agree": 21, "disagree": 0}, "mean_difference": 0.00714, "mean_absolute_difference_as_percent_of_the_mean_size": 0.5, "mean_absolute_difference_in_changes_between_members_as_percent_of_their_mean_size": 2.8}}}]}